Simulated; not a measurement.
{"formula": "LaAu", "space_group": "Pnma", "property": "Bader charges", "method": {"name": "r²SCAN, with Bader's analysis of the density", "program": "our DFT code", "known_error": "In our tests on over 100 crystals, our DFT code's and VASP's mean charges of an element differed by 0.01 e in the median, and by about 0.3 e at most, in perchlorates, where our DFT code's match a calculation with all the electrons."}, "notes": ["A Bader charge is not an oxidation state: in a salt it's usually smaller, and in an alloy it also counts how the atoms share the space.", "Our own script averages the atoms' charges, and gives any maximum of the density on a bond between two like atoms of a non-metal or metalloid to those atoms.", "Electrons between the atoms, as in an electride, count as an atom's unless the density has a maximum there.", "The values leave out spin–orbit coupling."], "values": {"mean_charges_e": {"La": 1.47, "Au": -1.47}, "mean_basin_volumes_Å3": {"La": 24.0, "Au": 31.3}}, "structure": {"cell": {"a": 7.648, "b": 4.872, "c": 5.929}, "sites": [["La", "4c", 0.1872, 0.25, 0.1456], ["Au", "4c", 0.0407, 0.25, 0.6506]], "relaxed_in": "r²SCAN", "starting_structure": "a calculated one from the Materials Project"}, "ground_state": {"method": "r²SCAN", "program": "our DFT code", "energy_above_hull_meV_per_atom": 0, "magnetic_order": "none"}, "run_times": {"this_property": ["Our DFT code, r²SCAN single point with Bader charges (8 atoms, 400 k-points): 28 s on 4 vCPUs (AMD EPYC)."]}}